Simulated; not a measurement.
{"formula": "CsLuS2", "space_group": "P6_3/mmc", "property": "dielectric response", "method": {"name": "r²SCAN perturbation theory for the field, and r²SCAN+rVV10 finite displacements for the vibrations, at 0 K", "program": "dft", "known_error": "In our tests against measurements, in r²SCAN, electronic permittivities of main-group and closed-shell compounds were typically 4% too high (65 crystals), and static ones under 20 were 4% off (85, mostly measured at room temperature)."}, "notes": ["The indices and the reflectance, at normal incidence, hold well below the gap and above the vibrations, and the polarisability is by Clausius and Mossotti's relation. A single permittivity is a mean over directions, and the single index and the reflectance follow from the mean electronic permittivity. The principal indices are listed lowest first, and the birefringence is their spread.", "Tensors have x along a and y in the plane of a and b, and a Born tensor is that of the atom at its site's listed position, with a row for each direction of the field.", "The listed frequencies are harmonic, at Γ and transverse, with each degenerate set given once. Stability away from Γ wasn't calculated.", "The remaining notes are on the crystal's structure and ground state.", "The gap in r²SCAN+rVV10 is typically 20 to 30% too narrow, by our tests."], "values": {"static_permittivity": 11.1, "electronic_permittivity": 4.77, "ionic_permittivity": 6.35, "refractive_index": 2.18, "principal_refractive_indices": [2.107, 2.223, 2.223], "birefringence": 0.115, "reflectance_below_the_gap": 0.138, "electronic_polarisability_Å3_per_formula_unit": 14.5, "static_permittivity_tensor": [[12.3, 0, 0], [0, 12.3, 0], [0, 0, 8.71]], "electronic_permittivity_tensor": [[4.94, 0, 0], [0, 4.94, 0], [0, 0, 4.44]], "born_charges_e": [{"site": "Cs", "mean": 1.43, "tensor": [[1.05, 0, 0], [0, 1.05, 0], [0, 0, 2.18]]}, {"site": "Lu", "mean": 3.43, "tensor": [[4.14, 0, 0], [0, 4.14, 0], [0, 0, 2.0]]}, {"site": "S", "mean": -2.43, "tensor": [[-2.6, 0, 0], [0, -2.6, 0], [0, 0, -2.09]]}], "infrared_active_frequencies_cm-1": [62, 109, 180, 241], "permittivity_that_each_adds": [0.0, 0.71, 4.92, 0.71], "other_optical_frequencies_cm-1": [37, 51, 74, 95, 178, 219, 220, 289, 293, 294], "highest_polar_longitudinal_frequency_cm-1": 297}, "structure": {"cell": {"a": 3.97, "c": 15.961}, "sites": [["Cs", "2c", "1/3", "2/3", 0.25], ["Lu", "2a", 0, 0, 0], ["S", "4f", "1/3", "2/3", 0.5902]], "relaxed_in": "r²SCAN+rVV10", "starting_structure": "a calculated one from the Materials Project"}, "ground_state": {"method": "r²SCAN+rVV10", "program": "dft", "energy_above_hull_meV_per_atom": 0, "magnetic_order": "none"}, "notes_on_the_results": {"notes": ["Of the 6.35 that the ions add to the mean permittivity, 4.92 comes from the vibration at 180 cm⁻¹ (kinetic energy 80% S and 19% Lu), 0.71 from that at 241 cm⁻¹ (73% S and 27% Lu) and 0.71 from that at 109 cm⁻¹ (64% Cs and 26% Lu). The polar vibrations' mean frequency, weighted by what each adds and taken over inverse squares, is 168 cm⁻¹.", "The lowest optical vibration's kinetic energy is 80% Lu and 20% S, and the highest one's 81% S and 19% Lu.", "The structure's symmetry forbids piezoelectricity."]}, "run_times": {"this_property": ["r²SCAN+rVV10 finite-difference Γ-point phonons with their ground state (8 atoms, 72 k-points): 29 s on 16 vCPUs (Intel Xeon).", "r²SCAN DFPT permittivity and Born charges with their ground state (8 atoms, 72 k-points, further k-points of its own for the field's response): 32 s on 4 vCPUs (AMD EPYC).", "Together these used 9.9 vCPU-minutes."]}}